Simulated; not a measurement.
{"formula": "LaY15O24", "space_group": "C2", "property": "surface energy and band edges", "of": {"face": "(0 1 1)", "terminations": ["2 O, with 4 O at 0.21 Å beneath it as cut", "3 O, with 6 O at 0.32 Å beneath it as cut"]}, "method": {"name": "r²SCAN on a slab, with HSE06 for the band edges that are marked so", "program": "dft", "known_error": "In our tests on ten faces, ionisation energies were on average 0.4 eV off in HSE06 and 0.8 in r²SCAN, and up to 1.1 and 1.7 too low (MgO), and seven faces' affinities 0.3 and 0.4 eV off on average, and up to 0.9 and 1.2; the surface energy is untested."}, "notes": ["The band edges are the crystal's own, and leave out the face's states in the gap, which either side may hold.", "The cut breaks 11.2 Y–O (2.23 to 2.36 Å) and 1.0 La–O (2.35 to 2.46 Å) bonds per nm², for the two new faces together.", "The slab's two sides differ, so its energy and stress are their means, and any pair of numbers is in the order of the terminations.", "The slab is bare and stoichiometric. A learned potential (PET-OMat) chose its cut and starting positions, from which r²SCAN relaxed it, with its middle held. A reconstruction may have been missed.", "The remaining notes are on the crystal's structure and ground state.", "The gap in r²SCAN is typically 20 to 30% too narrow, by our tests."], "structure": {"cell": {"a": 15.03, "b": 10.663, "c": 10.654, "beta": 134.82}, "sites": [["La", "2a", 0, 0.0006, 0], ["Y", "2a", 0, 0.5058, 0], ["Y", "2b", 0, 0.4396, 0.5], ["Y", "2b", 0, 0.9404, 0.5], ["Y", "4c", 0.0324, 0.7202, 0.2847], ["Y", "4c", 0.0342, 0.2244, 0.7833], ["Y", "4c", 0.2473, 0.2197, 0.745], ["Y", "4c", 0.2476, 0.4712, 0.5282], ["Y", "4c", 0.2491, 0.4733, 0.033], ["Y", "4c", 0.2486, 0.7244, 0.7482], ["O", "4c", 0.1087, 0.0923, 0.7068], ["O", "4c", 0.1094, 0.3534, 0.0115], ["O", "4c", 0.1092, 0.5925, 0.5117], ["O", "4c", 0.1159, 0.8459, 0.2209], ["O", "4c", 0.117, 0.3217, 0.4773], ["O", "4c", 0.1201, 0.6255, 0.981], ["O", "4c", 0.1195, 0.8224, 0.7605], ["O", "4c", 0.1243, 0.1264, 0.2712], ["O", "4c", 0.1506, 0.5792, 0.2806], ["O", "4c", 0.151, 0.8633, 0.5222], ["O", "4c", 0.1537, 0.3634, 0.7831], ["O", "4c", 0.158, 0.0887, 0.0239]], "relaxed_in": "r²SCAN", "starting_structure": "a guess, made by putting other elements into another crystal's structure, and relaxing or resizing it with learned potentials", "slab": {"atoms": 240, "thickness_A": 18.5, "surface_cell": {"a": 15.03, "b": 15.07, "gamma": 119.9}}}, "values": {"mean_surface_energy_J_per_m2": 1.03, "ionisation_energy_eV": [6.11, 6.0], "electron_affinity_eV": [1.59, 1.48], "ionisation_energy_hse06_eV": [6.81, 6.69], "electron_affinity_hse06_eV": [1.28, 1.17], "filled_surface_states_above_valence_top_eV": 0.51, "empty_surface_states_below_conduction_bottom_eV": 0.53, "mean_tensile_surface_stress_averaged_over_directions_N_per_m": 0.8, "outer_atoms_move_out_from_slab_middle_A": [{"O": -0.12}, {"O": -0.09}]}, "ground_state": {"method": "r²SCAN", "program": "dft", "energy_above_hull_meV_per_atom": 7, "magnetic_order": "none"}, "run_times": {"this_property": ["The learned potential PET-OMat, first guess at the structure, which DFT may not use (40 atoms): 8 s on 4 vCPUs (Intel Xeon).", "The learned potential PET-OMat, screening and relaxations of candidate slabs, 5 runs: from 66 s (at most 128 atoms, 1 face) to 5.9 min (at most 128 atoms, 12 faces) on 16 vCPUs, summing to 14 min.", "r²SCAN single point, 20 runs: from 13 s (40 atoms, 32 k-points) to 2.7 min (240 atoms, 4 k-points, cell with vacuum) on 16 vCPUs, summing to 23 min.", "r²SCAN relaxation in a fixed cell, 6 runs (4 k-points, cell with vacuum): from 30 s (80 atoms, 4 steps) to 4.8 min (240 atoms, 5 steps) on 16 vCPUs (AMD EPYC), summing to 11 min.", "r²SCAN single point with band energies, 3 runs (bands at 14 k-points, cell with vacuum): from 2.5 min (120 atoms, 9 k-points) to 12 min (240 atoms, 4 k-points) on 16 vCPUs, summing to 18 min.", "r²SCAN single point with band energies, 2 runs (40 atoms, bands at 1 k-point): 14 s (2×2×2 k-mesh) and 23 s (16 k-points) on 4 vCPUs (AMD EPYC).", "HSE06 single point with band energies (40 atoms, 2×2×2 k-mesh, bands at 2 k-points): 49 s on 16 vCPUs (AMD EPYC).", "HSE06 single point, 3 runs (cell with vacuum): from 1.8 min to 2.2 min (both of those: 80 atoms, 4 k-points) on 16 vCPUs (AMD EPYC), summing to 6.1 min.", "Together these used 19 vCPU-hours.", "These runs were for 7 cuts of its faces together."]}}